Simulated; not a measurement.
{"formula": "Ca2Fe7O11", "space_group": "C2/m", "property": "effective masses", "method": {"name": "r²SCAN+U without spin–orbit coupling or phonons, as the bare bands' conductivity masses, averaged over each edge's carriers at 300 K", "program": "The DFT code and BoltzTraP2 26.3.1"}, "notes": ["A carrier's mass is the harmonic mean over directions.", "The distance to the next band is the least at one k-point, among the states within 0.1 eV of the edge.", "The moments are held in their order, which a real crystal may have lost at 300 K. Another order, even of nearly the same energy, can halve or double a heavy mass.", "Values are capped at 50 mₑ. A heavier mass is only rough, and the interpolation's noise can make it far too light.", "These masses can depend strongly on the U, and with the same U two codes differed by a quarter in one of our tests. Real carriers in such a crystal may hop as small polarons, which are left out.", "The remaining notes are on the crystal's structure and ground state.", "In our tests on oxides, the gap in r²SCAN with a U missed measured ones by 0.5 eV on average, and was about as often too wide as too narrow.", "r²SCAN+U can choose the wrong magnetic order, or give one to a crystal that really has none."], "caution": "Some of these results are doubtful; see the notes after them.", "values": {"electron_mass_mₑ": 2.9, "electron_masses_by_direction_mₑ": {"along b": 1.0, "along a": 18, "normal to the ab plane": "over 50"}, "electron_density_of_states_mass_mₑ": 4.8, "effective_density_of_conduction_states_at_300_K_per_cm3": 2.7e+20, "distance_to_the_next_conduction_band_of_its_spin_eV": 0.0, "hole_mass_mₑ": 5.1, "hole_masses_by_direction_mₑ": {"along b": 1.7, "at 5° from a": "over 50", "at 5° from the normal to the ab plane": "over 50"}, "hole_density_of_states_mass_mₑ": 10, "effective_density_of_valence_states_at_300_K_per_cm3": 8.2e+20, "distance_to_the_next_valence_band_of_its_spin_eV": 0.0}, "structure": {"cell": {"a": 10.196, "b": 3.03, "c": 14.115, "beta": 101.69}, "sites": [["Ca", "4i", 0.4107, 0, 0.7743], ["Fe", "2a", 0, 0, 0], ["Fe", "4i", 0.1264, 0, 0.453], ["Fe", "4i", 0.2976, 0, 0.1006], ["Fe", "4i", 0.3726, 0, 0.3544], ["O", "2d", 0, 0.5, 0.5], ["O", "4i", 0.0035, 0, 0.6719], ["O", "4i", 0.0614, 0, 0.8775], ["O", "4i", 0.2352, 0, 0.5938], ["O", "4i", 0.2589, 0, 0.2279], ["O", "4i", 0.3342, 0, 0.9502]], "relaxed_in": "r²SCAN+U (U = 2.5 eV on Fe)", "starting_structure": "a calculated one from the Materials Project"}, "ground_state": {"method": "r²SCAN+U", "program": "dft", "energy_above_hull_meV_per_atom": 13, "magnetic_order": "antiferromagnetic"}, "notes_on_the_results": {"notes": ["Electrons: 1.03 mₑ along b, 18.2 along a and over 100000 normal to the ab plane, with a harmonic mean of 2.93. Their density-of-states mass, with all bands and valleys, is 4.83 mₑ. Two bands of one spin meet at the edge.", "Holes: 1.69 mₑ along b, 15000 at 5° from a and 45000 at 5° from the normal to the ab plane, with a harmonic mean of 5.08. Their density-of-states mass, with all bands and valleys, is 10.2 mₑ. Two bands of one spin meet at the edge.", "The gap of these bands, 0.42 eV, is well under HSE06's, 0.75, but HSE06 can overstate the gaps of such compounds, so either may be the nearer.", "The real crystal may be a metal, without these band edges.", "The magnetic cell is twice as large as the crystal's primitive cell. That folds the bands, so the next band can be the same one, brought from another wavevector.", "The remaining notes are on the crystal's structure and ground state.", "The lowest calculated mixture of competing phases rests on the fitted energy of Fe, with which that metal's compounds are usually off by 0.1 eV for each of its atoms, and seldom by over 0.3. Alloys and other metal-rich compounds of Fe are left out in r²SCAN+U, and one of them might lower the mixture."], "on_the_method": {"known_error": "We have no test on magnets or on bands as narrow as its holes', whose masses depend strongly on the functional and the U, and whose real carriers often hop as small polarons."}}, "run_times": {"this_property": ["r²SCAN+U single point with band energies, 5 runs (40 atoms, 96 k-points, spin-polarised): from 20 s (bands at 2 k-points) to 3.2 min (bands at 320 k-points) on 16 vCPUs (AMD EPYC), summing to 9.0 min.", "BoltzTraP2, band interpolation and Boltzmann transport (40 atoms, 14 bands, 167 irreducible k-points): 6 s on 4 vCPUs (Intel Xeon).", "Together these used 2.4 vCPU-hours."]}}